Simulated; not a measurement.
{"formula": "NbNi6Ga", "space_group": "P4/mmm", "property": "relaxed structure and formation energy", "method": {"name": "r²SCAN", "program": "dft", "known_error": "On alloys and other crystals with few anions or none in our tests, it missed measured formation enthalpies by 0.05 eV per atom and volumes by 1.5% on average. Its competing phases and elements may have used one too. Put on one zero, their energies agreed within 0.13 meV per atom in nine of ten, but about one magnetic run in fifty ended in another state."}, "notes": ["A learned potential took the relaxation's first steps, and DFT finished it. No distortion of lower symmetry was looked for, except any that an order of spins or orbitals brings, so the crystal may be unstable against one.", "The hull is built from a list of measured and predicted phases of these elements, in the same method. Most of those were relaxed by a learned potential and then loosely by DFT, which in a few left the potential's cell as it was.", "In our tests the cohesive energies of 22 transition metals missed by 0.4 eV per atom on average, and a compound carries its elements' errors in proportion.", "The states at the Fermi level are averaged over about 0.1 eV.", "A label such as Ni1 counts that element's sites, in the structure's order.", "The formation energy is relative to bcc Nb, ferromagnetic fcc Ni and α-Ga.", "Our list of phases has no other structure of this formula, so none was compared."], "values": {"formation_energy_eV_per_atom": -0.303, "energy_above_hull_meV_per_atom": 0, "cohesive_energy_eV_per_atom": 4.95, "band_gap_eV": 0.0, "states_at_fermi_level_per_eV_per_atom": 0.18, "unenhanced_sommerfeld_coefficient_mJ_per_K2_per_mol_of_atoms": 0.42, "density_g_per_cm3": 9.27, "volume_Å3_per_atom": 11.53, "magnetic_order": "none", "dimensions_of_bonding": 3, "is_polar": false, "nearest_neighbours_Å": {"Ni–Ga": 2.51, "Ni–Ni": 2.51, "Nb–Ni": 2.55}, "neighbours": {"Nb": "12 Ni at 2.55 Å [cuboctahedron]", "Ni1": "4 Nb at 2.55 Å and 8 Ni at 2.55 Å [cuboctahedron]", "Ni2": "8 Ni at 2.51 Å and 4 Ga at 2.55 Å [cuboctahedron]", "Ni3": "8 Ni (2 at 2.51 and 6 at 2.55 Å), 2 Ga at 2.51 Å and 2 Nb at 2.55 Å [cuboctahedron]", "Ga": "12 Ni (8 at 2.51 and 4 at 2.55 Å) [cuboctahedron]"}, "shortest_distances_of_other_pairs_Å": {"Nb–Ga": 3.55, "Nb–Nb": 3.6, "Ga–Ga": 3.6}, "lowest_mixture_of_other_formulas": [{"formula": "NbNi9Ga2", "space_group": "P4/mmm", "share_of_atoms": 0.75, "formation_energy_eV_per_atom": -0.298, "structure_is_by_analogy": true}, {"formula": "NbNi3", "space_group": "Pmmn", "share_of_atoms": 0.25, "formation_energy_eV_per_atom": -0.281, "structure_is_from": "the Materials Project"}], "energy_above_that_mixture_meV_per_atom": -9}, "structure": {"cell": {"a": 3.602, "c": 7.105}, "sites": [["Nb", "1a", 0, 0, 0], ["Ni", "1c", 0.5, 0.5, 0], ["Ni", "1d", 0.5, 0.5, 0.5], ["Ni", "4i", 0, 0.5, 0.2538], ["Ga", "1b", 0, 0, 0.5]], "relaxed_in": "r²SCAN", "before_relaxation": {"source": "a calculated one from the Alexandria database", "space_group": "P4/mmm", "cell": {"a": 3.649, "c": 7.189}, "sites": [["Nb", "1a", 0, 0, 0], ["Ni", "1c", 0.5, 0.5, 0], ["Ni", "1d", 0.5, 0.5, 0.5], ["Ni", "4i", 0, 0.5, 0.2532], ["Ga", "1b", 0, 0, 0.5]]}}, "notes_on_the_results": {"notes": ["The relaxed crystal is itself among the listed phases, one built by analogy with a form of TaNi₆Ga.", "No lower state came from starting with parallel or opposed spins.", "Its electrons could fill whole bands, but these overlap the next by at least 1.62 eV."]}, "run_times": {"relaxation_and_ground_state": ["The learned potential PET-OMat, first guess at the structure, which DFT may not use (8 atoms): 13 s on 4 vCPUs (AMD EPYC).", "r²SCAN single point, 12 runs: from 9 s (8 atoms, 384 k-points, light settings) to 41 s (16 atoms, 196 k-points, spin-polarised, light settings) on 4 vCPUs (AMD EPYC), summing to 3.6 min.", "r²SCAN single point (16 atoms, 250 k-points, spin-polarised, light settings): 19 s on 16 vCPUs (AMD EPYC).", "r²SCAN relaxation (8 atoms, 384 k-points, 5 steps): 18 s on 4 vCPUs (AMD EPYC).", "r²SCAN single point with band energies (8 atoms, 486 k-points, bands at 234 k-points): 15 s on 4 vCPUs (AMD EPYC).", "Together these used 22 vCPU-minutes."]}}